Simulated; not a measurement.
{"subject": "Segregation of Ag in place of Al to the (211) twin boundary of CuAl2 (θ phase)", "series": ["Guests in place of Al at the (211) twin boundary of CuAl2 (θ phase), in which the guest changes", "Ag in place of Al at the grain boundaries of CuAl2 (θ phase), in which the boundary changes"], "method": "Plane-wave PAW r²SCAN, at a cutoff of 450 eV, with no spin–orbit coupling, zero-point energy or entropy. The periodic cell has 144 sites and one guest for every 0.74 nm² of the boundary, 8.4 Å from its images. Its size is fixed, and its second boundary, whose atoms are held, is 14.1 Å away. The learned potential PET-MAD proposed forms at the boundary from 71 starts. r²SCAN relaxed 9 of those forms, mostly the likeliest to be lowest. The perfect crystal, in a cell of 96 sites, was searched likewise. Throughout, the perfect crystal included, the guest replaces one Al atom. It may prefer another sort of site, which isn't compared here. A guest beside a vacancy wasn't tried, and a large one may lie lower there. Relaxations ran to 0.015 eV/Å, looser than the program's default, on 5 k-points with a Gaussian smearing of 0.25 eV. Each energy is a single point on 27 k-points, at a smearing of 0.15 eV, with a search for lower electronic states, extrapolated to no smearing. In those the program solves a few k-points and interpolates to the rest, which isn't its default, and the search's trials take a coarser mesh. The other cells' meshes are about as dense. The other methods are such single points on r²SCAN's lowest structures, scaled to their own volume of CuAl2: PBEsol (360 eV, lengths × 1.0011) and RPBE (360 eV, lengths × 1.0199). Neighbours are an element's atoms up to 1.25 times as far as its nearest. A segregation energy is a form's energy less that of the guest's lowest form in the perfect crystal, so a negative one means that the boundary binds it. Whether the guest would dissolve or precipitate isn't tested.", "known_errors": "In our tests on 6 cases in conducting compounds, twice the area moved the lowest segregation energy by 0.03 eV on average (3% of the mean size, and at most 0.05 eV), and the change in the work of separation by 0.02 eV on average (2% of the mean size, and at most 0.03 eV). Harder searches on other potentials found a form over 0.05 eV lower, in the bulk or at the boundary, in 1 of 20 random cases, and on the faces in 1 of 20. The wider cells were of NiAl, RuAl and TiN, the searches were in those, ZrN and TaN, and neither had a silicide or an antisite.", "lab_check": "Too few measurements could be compared to pass or fail our segregation energies in conducting compounds. Against the only one, a loosely measured free energy in NiAl, r²SCAN bound the guest too strongly, by 438% of the measured size.", "clean_boundary": {"method": "r²SCAN", "crystal": "θ phase", "disorientation_deg": 68.16, "energy_J_m2": 0.283, "excess_volume_A": -0.0, "work_of_separation_J_m2": 2.2, "roomiest_hole_radius_A": 2.11, "roomiest_hole_radius_in_the_bulk_A": 1.85, "repeat_in_coincidence_cells": 1, "found_by": "A search of 873 trials on interatomic potentials, ranked by the learned PET-MAD, varied the grains' slide, the boundary's number of atoms and its repeat, at the crystal's composition. r²SCAN relaxed the lowest candidates, and this is the lowest of those that ended soundly, or the simplest that ties with it."}, "in_the_perfect_crystal": [{"form": "in place of Al", "r²SCAN": {"site_without_the_guest": {"neighbours": "4 Cu at a mean 2.56 Å and 11 Al at a mean 3.04 Å", "Voronoi_volume_A3": 15.6}, "guest_to_neighbours_A": {"Cu": [2.67, 2.67, 2.67, 2.67], "Al": [2.67, 2.87, 2.87, 3.01, 3.01, 3.01, 3.02, 3.16, 3.16, 3.29, 3.29]}, "guest_Voronoi_volume_A3": 16.1, "largest_move_of_the_host_A": 0.09, "guest_Bader_charge_e": -0.59}}], "at_the_boundary": [{"form": "in place of Al, 0.7 Å from the plane", "such_places_per_nm2": 2.71, "r²SCAN": {"site_without_the_guest": {"neighbours": "4 Cu at a mean 2.59 Å and 9 Al at a mean 2.95 Å", "Voronoi_volume_A3": 15.4}, "guest_to_neighbours_A": {"Al": [2.58, 2.68, 2.69, 2.81, 2.96, 3.01, 3.09, 3.14], "Cu": [2.61, 2.71, 2.85, 2.86]}, "guest_Voronoi_volume_A3": 15.9, "largest_move_of_the_host_A": 0.15, "guest_Bader_charge_e": -1.07, "segregation_energy_eV": -0.38}}, {"form": "in place of Al, 1.1 Å from the plane", "such_places_per_nm2": 2.71, "r²SCAN": {"site_without_the_guest": {"neighbours": "5 Cu at a mean 2.59 Å and 9 Al at a mean 3.00 Å", "Voronoi_volume_A3": 15.3}, "guest_off_that_site_A": 0.57, "guest_to_neighbours_A": {"Al": [2.61, 2.75, 2.79, 2.81, 2.88, 3.03, 3.2], "Cu": [2.67, 2.76, 2.84, 2.85, 2.86, 3.01, 3.07]}, "guest_Voronoi_volume_A3": 16.0, "largest_move_of_the_host_A": 0.26, "guest_Bader_charge_e": -0.6, "segregation_energy_eV": -0.37}}, {"form": "in place of Al, 1.4 Å from the plane (the roomiest site)", "such_places_per_nm2": 2.71, "r²SCAN": {"site_without_the_guest": {"neighbours": "3 Cu at a mean 2.57 Å and 10 Al at a mean 3.00 Å", "Voronoi_volume_A3": 16.5}, "guest_to_neighbours_A": {"Cu": [2.67, 2.74, 2.76], "Al": [2.68, 2.81, 2.84, 2.9, 2.9, 2.93, 2.95, 3.05, 3.26]}, "guest_Voronoi_volume_A3": 16.8, "largest_move_of_the_host_A": 0.13, "guest_Bader_charge_e": -0.75, "segregation_energy_eV": -0.29}}, {"form": "in place of Al, 1.5 Å from the plane", "such_places_per_nm2": 2.71, "r²SCAN": {"site_without_the_guest": {"neighbours": "4 Cu at a mean 2.63 Å and 10 Al at a mean 2.96 Å", "Voronoi_volume_A3": 15.4}, "guest_to_neighbours_A": {"Al": [2.66, 2.69, 2.8, 2.94, 2.96, 2.97, 2.98, 3.11, 3.2, 3.28], "Cu": [2.68, 2.68, 2.76, 2.77]}, "guest_Voronoi_volume_A3": 15.8, "largest_move_of_the_host_A": 0.15, "guest_Bader_charge_e": -0.8, "segregation_energy_eV": -0.29}}, {"form": "in place of Al, 1.0 Å from the plane (the tightest site)", "such_places_per_nm2": 2.71, "r²SCAN": {"site_without_the_guest": {"neighbours": "3 Cu at a mean 2.49 Å and 10 Al at a mean 2.94 Å", "Voronoi_volume_A3": 15.2}, "guest_to_neighbours_A": {"Cu": [2.59, 2.61, 2.62], "Al": [2.64, 2.67, 2.71, 2.81, 2.9, 2.94, 3.09, 3.09, 3.22, 3.23]}, "guest_Voronoi_volume_A3": 15.6, "largest_move_of_the_host_A": 0.14, "guest_Bader_charge_e": -1.06, "segregation_energy_eV": -0.27}}, {"form": "in place of Al, 1.3 Å from the plane", "such_places_per_nm2": 2.71, "r²SCAN": {"site_without_the_guest": {"neighbours": "4 Cu at a mean 2.52 Å and 10 Al at a mean 3.02 Å", "Voronoi_volume_A3": 15.5}, "guest_to_neighbours_A": {"Al": [2.53, 2.9, 2.91, 2.94, 2.96, 2.99, 3.0, 3.14], "Cu": [2.61, 2.61, 2.7, 2.73]}, "guest_Voronoi_volume_A3": 16.1, "largest_move_of_the_host_A": 0.1, "guest_Bader_charge_e": -0.69, "segregation_energy_eV": -0.25}}], "lowest_form": {"segregation_energy_eV": {"r²SCAN": -0.38, "PBEsol": -0.36, "RPBE": -0.34}, "agreement": "The methods agree on the sign. In r²SCAN, PBEsol and RPBE the boundary binds the guest. They span 0.04 eV, or 11% of the largest."}, "cohesion": {"method": "The cell is parted at the weakest cut that was found for the clean boundary (others may be as weak) by 13 Å of vacuum, with a dipole correction, and relaxed. The change in the work of separation is the guest's energy on the faces less that in its lowest form at the boundary (Rice and Wang's measure), so a positive one strengthens it and a negative one embrittles it. This is ideal brittle parting, with no plasticity, and it matters only as far as the guest gathers there. r²SCAN relaxed 3 of the potential's forms on the faces.", "lab_check": "Too few measurements could be compared to pass or fail our changes to cohesion in conducting compounds. r²SCAN had the right sign for 0 of 2 guests that mechanical tests find to strengthen NiAl's boundaries, or for 2 of 2 with the guest left where the cut finds it. No other compound was checked.", "with_the_guest_in_its_lowest_form_on_or_just_under_either_face": {"form": "in place of Al, 0.3 Å beneath the outermost plane of a face that ends in Al and Cu", "r²SCAN": {"site_without_the_guest": {"neighbours": "2 Cu at a mean 2.51 Å and 6 Al at a mean 2.84 Å"}, "guest_to_neighbours_A": {"Al": [2.6, 2.77, 2.83, 2.88, 2.91, 3.02], "Cu": [2.67, 2.7]}, "largest_move_of_the_host_A": 0.1, "guest_Bader_charge_e": -0.75, "change_in_work_function_eV": 0.06, "segregation_energy_eV": -0.65}, "change_in_work_of_separation_eV_per_guest": {"r²SCAN": -0.27, "PBEsol": -0.23, "RPBE": -0.35}, "at_this_coverage": {"r²SCAN": {"J_m2": -0.06, "percent_of_the_clean_work": -2.7}}, "agreement": "The methods agree on the sign. In r²SCAN, PBEsol and RPBE it lowers the work of separation of the boundary. They span 0.12 eV, or 34% of the largest."}, "with_the_guest_left_where_that_cut_finds_it": "the same form"}, "structure": {"about": "The lowest form at the boundary, relaxed in r²SCAN, in Å, from the guest outwards. The boundary is normal to z.", "cell": [[6.84, -4.802, 0.0], [1.689, 9.603, 0.0], [0.0, 0.0, 28.107]], "atoms": "Ag 0.00 0.00 0.00; Al -0.09 1.49 2.10; Cu -0.98 -1.13 -2.14; Al 1.52 -1.30 1.79; Al 1.43 2.17 -0.68; Cu -2.47 0.44 -1.04; Al 0.55 -2.68 -0.66; Cu -2.40 0.59 1.43; Cu -0.87 -0.87 2.58; Al 1.41 -0.24 -2.59; Al 2.98 -0.31 -0.28; Al -1.53 2.66 -0.31; Al -2.34 -2.07 -0.29; Al -0.94 1.37 -2.79; Al 3.02 0.87 2.44; Cu 2.89 -2.74 0.27; Al -0.88 -3.29 2.09; Cu 0.56 -2.58 -3.24; Cu 1.40 2.24 -3.24; Cu -0.11 3.69 -2.09; Cu 3.75 2.05 0.27; Al -3.29 -1.73 2.24; Al 0.64 0.10 4.44; Al -2.45 3.07 2.22; Cu 0.62 -2.38 3.80; Al 2.34 3.49 1.74; Al -3.31 -0.74 -3.07; Al 2.89 -2.85 -2.30; Al -2.35 0.66 3.98; Cu -0.01 3.94 2.53; Cu 1.47 2.42 3.77; Al -1.78 -3.43 -2.78; Al 3.73 1.96 -2.31; Al 0.66 4.77 -0.02; Al -0.94 -1.03 -4.65; Al 2.14 -3.95 2.43; Cu 2.88 0.79 -4.44; Al -1.70 -2.02 4.75; Al 2.95 -1.50 4.41; Al 0.54 1.10 -5.38; Al 2.16 -5.11 -0.28; Al -0.85 2.80 4.74; Cu -1.62 5.25 -1.02; Al 2.05 -1.55 -5.04; Al -2.46 4.07 -3.06; Al 0.60 -5.04 -2.58; Al -2.46 1.64 -4.98; Cu -1.50 5.43 1.43; Cu 2.99 0.97 4.98; Al -0.10 3.77 -4.64; Cu 2.05 -4.01 -4.44; Al -0.21 -4.71 4.44; Cu -3.29 -0.69 -5.61; Al -0.29 -3.71 -5.38; Cu 2.15 -3.84 4.97; Al 2.89 3.26 -5.04; Al -0.84 0.37 6.66; Al 0.66 -2.29 6.35; Al -1.51 5.45 3.99; Cu -3.18 -0.49 6.14; Al 1.49 2.51 6.34; Cu -1.79 -2.16 -6.77; Cu -0.95 2.65 -6.77; Cu -2.45 4.12 -5.60; Al 0.56 -1.30 -7.27; Al 2.15 -0.17 7.09; Al 2.90 0.86 -6.98; Al -1.79 0.32 -7.40; Cu -1.69 -1.96 7.30; Al -3.20 1.98 6.79; Cu -2.34 4.31 6.14; Cu -0.85 2.84 7.30; Al 2.09 -6.31 4.42; Cu 0.54 1.16 -7.93; Al 1.41 3.50 -7.27; Al 2.06 -3.95 -6.99; Al -1.62 6.44 -4.98; Al 0.00 5.17 6.67; Cu 0.66 1.38 8.46; Cu -0.30 -3.64 -7.93; Al 1.30 -4.98 7.09; Al -3.29 2.97 -7.72; Al -4.14 -1.83 -7.72; Al -0.95 5.12 -7.40; Cu -0.19 -3.43 8.46; Al -0.17 -0.95 9.08; Al -3.18 -0.41 8.69; Cu 2.06 -0.30 -9.09; Al 2.16 -2.56 9.03; Al -1.80 -2.14 -9.32; Al -1.69 1.73 9.43; Al -0.95 2.66 -9.33; Al 3.00 2.24 9.03; Cu 2.16 -0.09 9.63; Al -2.35 6.78 6.79; Al 0.67 3.85 9.08; Al -2.33 4.40 8.69; Al -0.29 0.00 -10.07; Al 1.26 -2.63 -9.66; Al 2.10 2.18 -9.65; Al -3.28 0.56 -9.62; Al -2.54 -3.07 9.43; Cu 1.21 -5.10 -9.09; Cu 1.32 -4.89 9.63; Al 0.67 1.44 10.99; Al 0.55 4.80 -10.07; Cu -3.26 3.04 -10.27; Cu -4.11 -1.76 -10.28; Al -2.43 5.36 -9.62; Al -1.69 -0.65 11.28; Al -0.18 -3.36 10.99; Cu -4.03 -1.53 10.84; Cu -1.80 1.49 -11.51; Cu -3.19 3.27 10.84; Al 2.05 -0.18 -11.63; Al 1.32 -1.26 11.76; Al -0.85 4.15 11.28; Al 3.62 0.95 11.49; Al -0.21 -2.43 -11.84; Al 0.63 2.37 -11.84; Cu -1.68 1.83 11.98; Cu -2.64 -3.31 -11.51; Al -2.61 -0.88 -12.01; Al 2.78 -3.86 11.49; Al 2.17 3.54 11.76; Cu -2.52 -2.97 11.98; Cu -0.28 0.02 -12.62; Al 1.21 -4.98 -11.63; Al -1.76 3.93 -12.01; Al 2.71 -2.81 -12.31; Al 3.55 1.99 -12.31; Cu -0.16 0.29 13.04; Cu 0.56 4.82 -12.62; Cu -1.00 -4.52 13.04; Al -1.04 -1.97 13.70; Cu 1.34 -1.35 -13.78; Al 2.08 1.02 13.76; Al -0.19 2.83 13.70; Al -4.00 -1.38 13.42; Al -3.16 3.42 13.42; Al -2.41 0.77 -14.05; Al 1.23 -3.78 13.76; Cu 2.19 3.45 -13.78; Al -1.56 5.57 -14.05"}, "run_times": ["relaxations with the learned potential PET-MAD, which propose the guest's sites, 3 runs (96 to 144 atoms): 70 to 229 s each on 16 vCPUs (AMD EPYC).", "r²SCAN relaxation, 18 runs (96 to 144 atoms): 84 to 741 s each on 8 vCPUs (AMD EPYC, AMD EPYC 9755, Intel Xeon).", "r²SCAN single point, with a search for lower electronic states, in the DFT code, 2 runs (96 atoms): 338 to 375 s each on 8 vCPUs (AMD EPYC).", "PBEsol stresses of the perfect crystal, for its lattice, in the DFT code (6 atoms): 51 s on 16 vCPUs (AMD EPYC).", "PBEsol single point, with a search for lower electronic states, in the DFT code, 2 runs (96 atoms): 158 to 305 s each on 8 vCPUs (AMD EPYC, Intel Xeon).", "RPBE stresses of the perfect crystal, for its lattice, in the DFT code (6 atoms): 49 s on 16 vCPUs (AMD EPYC).", "RPBE single point, with a search for lower electronic states, in the DFT code, 2 runs (96 atoms): 138 to 330 s each on 8 vCPUs (AMD EPYC, Intel Xeon).", "r²SCAN single point, with a search for lower electronic states, in the DFT code (144 atoms): 36 s on one H100.", "r²SCAN single point, with a search for lower electronic states, in the DFT code, 7 runs (144 atoms): 433 to 1,658 s each on 16 vCPUs (AMD EPYC, Intel Xeon).", "PBEsol single point, with a search for lower electronic states, in the DFT code, 2 runs (144 atoms): 179 to 340 s each on 16 vCPUs (AMD EPYC, Intel Xeon).", "PBEsol single point, with a search for lower electronic states, in the DFT code (144 atoms): 15 s on one H200.", "RPBE single point, with a search for lower electronic states, in the DFT code, 2 runs (144 atoms): 314 to 516 s each on 16 vCPUs (AMD EPYC, Intel Xeon).", "RPBE single point, with a search for lower electronic states, in the DFT code (144 atoms): 18 s on one H200.", "r²SCAN single point, with a search for lower electronic states, in the DFT code (144 atoms): 44 s on one H200.", "PBEsol single point, with a search for lower electronic states, in the DFT code (144 atoms): 22 s on one H100.", "RPBE single point, with a search for lower electronic states, in the DFT code (144 atoms): 27 s on one H100."]}